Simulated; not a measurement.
{"title": "First ligand exchange, on α-cristobalite SiO₂(101) with 4.9 single silanols per nm²: SiMeCl₃ binds at O–H and loses Cl as HCl, helped by one H₂O from the gas, which passes the proton on", "sort": "first ligand exchange", "process": "Steps of this sort occur in a precursor's half-cycle of atomic layer deposition. These molecules and this surface are one of many combinations that were calculated for comparison, and need not be a working process.", "equation": "O–H* + SiMeCl₃ + H₂O → O–SiMeCl₂* + HCl + H₂O", "notation": "A star marks what is bound to the surface. Me is methyl. Energies from the gas include the helping molecule's own adsorption.", "surface": "α-cristobalite SiO₂(101) with 4.9 single silanols per nm²", "molecules": ["SiMeCl₃, trichloro(methyl)silane", "H₂O, water", "HCl, hydrogen chloride"], "series": [{"series": "on α-cristobalite SiO₂(101) with 4.9 single silanols per nm²: SiMeL₃ binds at O–H and loses L as HL, helped by one H₂O from the gas, which passes the proton on", "what_changes": "the ligand L", "here": "Cl"}, {"series": "on α-cristobalite SiO₂(101) with 4.9 single silanols per nm²: a precursor of Si binds at O–H and loses Cl as HCl, helped by one H₂O from the gas, which passes the proton on", "what_changes": "the rest of the precursor", "here": "SiMeCl₃"}, {"series": "on α-cristobalite SiO₂(101) with 4.9 single silanols per nm²: SiMeCl₃ binds at O–H and loses Cl as HCl, with or without a helper, whose own adsorption counts in energies from the gas", "what_changes": "the helping molecule", "here": "one H₂O from the gas, which passes the proton on"}], "method": {"slab": "The slab was cut from the bulk crystal, with two sheets of tetrahedra. Its lowest layers are held at the bulk's places, and their cut bonds are capped with H. Its top was annealed with the learned potential PET-MAD-S 1.6, and r²SCAN+rVV10 then chose among several forms. The cell has r²SCAN+rVV10's own lattice constants. For this record DFT relaxed all but the 40 held atoms of the slab's 112 (Si₃₂H₁₆O₆₄), in a periodic cell of 12.86 by 12.86 Å at 99° (1.63 nm²) that is 25 Å high. Any DFT that went into making the slab beforehand, as for its lattice constants, was done in our DFT code, another plane-wave PAW code.", "dft": "Plane-wave PAW DFT in VASP 6.6.1, with a cutoff of 500 eV, the Γ point alone, Gaussian smearing of 0.01 eV and a dipole correction. Each gas is one molecule in a box, at the same cutoff. The PAW datasets are VASP's C_GW_new, Cl_h, H_GW, O_GW_new and Si, whose projectors are applied in real space on slabs. Structures were converged on r²SCAN+rVV10's own forces, to 0.03 eV/Å unless a doubt says otherwise, by our optimiser, in which a learned potential only chooses the next point. Each energy is then a single point from a fresh start, with its total moment held at a whole number. Where a closed shell on a slab had orbitals that polarise easily, or a narrow gap, a start with opposed moments was tried too, and a triplet if that won, if the gap was narrow or, in r²SCAN+rVV10, if one atom had filled and empty levels close together. A molecule with a small gap was tried at other total moments. Other methods began from r²SCAN+rVV10's moments, and on a slab kept an open shell's total. The lowest state is given, and that search can miss a lower one. The values in HSE06-D3(BJ), rev-vdW-DF2 and RPBE are such single points on r²SCAN+rVV10's structures, and not those methods' own minima or saddles. RPBE has no dispersion term, so can put a state that dispersion binds, as it does a large adsorbed molecule, far too high. Short launches in RPBE start each run, seed its spins, and print the charges of r²SCAN+rVV10's orbitals, which they then hold still. Their energies and forces, of which VASP can warn, aren't used.", "search": "Paths were searched with the potential PET-MAD (PET-MAD-S 1.6, learned from r²SCAN without spin), with D3(BJ) added. From 4 choices of reacting atoms it relaxed 288 poses with the bonds half made, tried to climb from 37 of them to saddles, and drove the bonds from 20 other starts, and found 23 paths, repeats included. A second learned potential made 185 further searches for saddles and relaxed 200 poses of the adsorbed gas. 9 of the lowest paths were then tried in DFT. The record gives one that runs downhill from the gas if there is one, and otherwise the lowest, preferring those without side reactions. Each saddle has a negative curvature in DFT, and was followed down on both sides. A lower path, or another reaction altogether, may exist. Any barrier between the gas and the path's start wasn't searched for in DFT.", "clusters": "A value “on a cluster” is the slab's in HSE06-D3(BJ), plus the named method's less HSE06-D3(BJ)'s on CH9Cl3O2Si2, which is cut from each structure around the reacting atoms, with H on its 3 cut bonds. A gas is its own cluster. Those runs are PySCF's, all-electron and scalar-relativistic (X2C), with density fitting and no counterpoise correction. The functionals are in x2c-TZVPPall with added diffuse functions, and the VV10 and rVV10 terms are evaluated on densities that were converged without them. CCSD(T) is on restricted Hartree–Fock orbitals in x2c-TZVPPall, with a frozen core, and without the empty natural orbitals that MP2 and HSE06 hardly fill. MP2 adds those orbitals and the step to x2c-QZVPPall with diffuse functions, without extrapolating. Whatever the cluster leaves out, such as most of a molecule's binding by dispersion, stays the hybrid's. As a test of the cut, the change from r²SCAN+rVV10 to HSE06-D3(BJ) in the reaction energy differs by 0.10 eV between cluster and slab, or 21% of that value. In six other cases, ωB97M-V's values on a cluster lay a mean 0.07 eV (6%) from its values on the whole slab in our DFT code, mostly binding more, and 0.19 eV (25%) for one adsorption.", "zero_point_terms": "They are harmonic, from the vibrations of 14 atoms at and around the reacting bonds, with all the others held. Each is for r²SCAN+rVV10's own states, and needn't suit a method whose value is between others. DFT's are from central differences of 0.03 Å, which soften the turning of an X–H, so that a free H₂'s or HF's reads up to about 200i cm⁻¹. "}, "known_errors": ["This sort of step missed our check against measurements. Against 4 measured apparent activation energies, of silanes with silica's OH and of water with Al–CH₃, with zero-point terms added, r²SCAN+rVV10 was off by 0.27 eV on average (31% of their mean size), and too low in 2. On the same structures the error was 0.26 eV (30%) in HSE06-D3(BJ), 0.28 eV (33%) in rev-vdW-DF2, 0.48 eV (56%) in RPBE. Of 5 differences over 0.3 eV between those cases, r²SCAN+rVV10 had the right sign in 3, and was off by 0.45 eV (55%) on average. One reference was measured in supercritical CO₂, and one is our slope through two measured rates. No barrier of a metal precursor, or on a nitride, was checked. As a rough test of energies, one molecule's ligand exchanges in r²SCAN+rVV10 released this share of a whole cycle's measured heat, which includes the film's condensation: 72% for Al₂O₃. These checks, and any counts of repeated searches, are from calculations in our DFT code, another code. On our DFT code's structures for 81 cases, VASP's barriers and energies differed from that code's by a mean 0.016 eV in r²SCAN+rVV10 (1.4% of their mean size), by 0.009 eV or less in HSE06-D3(BJ) and RPBE (under 1%), and by 0.031 eV in rev-vdW-DF2 (3%). In the 38 quickest of 64 cases that were repeated whole, r²SCAN+rVV10's values differed by a median 0.013 eV (1%). But three of those searches ended with another path or site, and had values up to fourfold, or 1.5 eV, apart.", "In 97 random steps of this kind, searched with one potential, a second search with twice the tries found a path more than 0.1 eV lower, or one with no barrier, in 16, where barriers averaged 0.9 eV. Three slower ones hadn't ended, and neither search can find a mechanism that wasn't among its routes.", "In our DFT code, a finer k-mesh moved barriers and reaction energies by under 0.01 eV on average (under 1%), and by 0.17 eV at most.", "Energies are electronic ones, extrapolated to no smearing, with no zero-point, thermal or entropy terms and no spin–orbit coupling. They hold for this slab and coverage, and the slab's size wasn't varied for this case."], "doubts": ["Some of these results are doubtful; see the notes after them."], "reacting_bonds": {"site_and_mechanism": "at an OH bonded to one Si, with that group's own hydrogen, with H₂O passing the proton on", "bonds_to_form": ["H109–O121", "H122–Cl118", "Si113–O105"], "bonds_to_break": ["O121–H122", "O105–H109", "Si113–Cl118"]}, "outcome": "One saddle was found on the path.", "values": [{"quantity": "barrier", "definition": "The energy of the saddle less that of the adsorbed complex. The path itself starts 0.14 eV above the latter, and no barrier between those two was calculated.", "eV": null}, {"quantity": "saddle's energy from the gas", "definition": "The energy of the saddle less that of the reactants apart. It's negative where the saddle lies below the gas's level.", "eV": null}, {"quantity": "reverse barrier", "definition": "The energy of the saddle less that of the path's end.", "eV": null}, {"quantity": "adsorption energy", "definition": "The energy of the adsorbed complex less that of the reactants apart. It's negative where the gas binds, before it reacts. Only places near the reacting sites were searched.", "eV": {"r²SCAN+rVV10": -1.28, "CCSD(T) on a cluster": -1.27, "HSE06-D3(BJ)": -1.31, "rev-vdW-DF2": -1.19, "RPBE": -0.24, "ωB97M-V on a cluster": -1.28}, "agreement": "The slab's 3 methods with dispersion agree on the sign, and span 0.12 eV, or 9% of r²SCAN+rVV10's value. RPBE, without dispersion, has the same sign as r²SCAN+rVV10.", "zero_point_term_to_add_eV": {"r²SCAN+rVV10": 0.12}}, {"quantity": "reaction energy", "definition": "The energy of the products apart less that of the reactants apart. It's negative where the step releases energy. The surface after was relaxed from this path's end, and may not be in its lowest form.", "eV": {"r²SCAN+rVV10": -0.49, "CCSD(T) on a cluster": -0.66, "HSE06-D3(BJ)": -0.56, "rev-vdW-DF2": -0.43, "RPBE": -0.09, "ωB97M-V on a cluster": -0.61}, "agreement": "The slab's 3 methods with dispersion agree on the sign, and span 0.13 eV, or 27% of r²SCAN+rVV10's value. RPBE, without dispersion, has the same sign as r²SCAN+rVV10.", "zero_point_term_to_add_eV": {"r²SCAN+rVV10": -0.11}}, {"quantity": "reaction energy before anything leaves", "definition": "The energy of the path's end less that of the reactants apart.", "eV": {"r²SCAN+rVV10": -1.37, "CCSD(T) on a cluster": -1.38, "HSE06-D3(BJ)": -1.37, "rev-vdW-DF2": -1.22, "RPBE": -0.17, "ωB97M-V on a cluster": -1.38}, "agreement": "The slab's 3 methods with dispersion agree on the sign, and span 0.15 eV, or 11% of r²SCAN+rVV10's value. RPBE, without dispersion, has the same sign as r²SCAN+rVV10.", "zero_point_term_to_add_eV": {"r²SCAN+rVV10": 0.07}}, {"quantity": "desorption energy of what leaves", "definition": "The energy of the products apart less that of the path's end. It includes the surface's relaxation afterwards, and no barrier to it was searched for.", "eV": {"r²SCAN+rVV10": 0.88, "CCSD(T) on a cluster": 0.72, "HSE06-D3(BJ)": 0.81, "rev-vdW-DF2": 0.79, "RPBE": 0.08, "ωB97M-V on a cluster": 0.77}, "agreement": "The slab's 3 methods with dispersion agree on the sign, and span 0.09 eV, or 10% of r²SCAN+rVV10's value. RPBE, without dispersion, has the same sign as r²SCAN+rVV10.", "zero_point_term_to_add_eV": {"r²SCAN+rVV10": -0.18}}], "notes": ["A separate search over sites and conformers found no product of this equation alone that lies more than 0.05 eV below this path's.", "No rate is given, since the barrier or the vibrations that were calculated don't support one.", "HSE06-D3(BJ)'s exact exchange is on VASP's coarser grid (PRECFOCK = Fast). "], "states": {"about": "All of these are r²SCAN+rVV10's, unless a key names another method. An atom's number is its place in the cell, and a bonded neighbour is any atom within about 1.3 times the sum of the covalent radii, which at a saddle can be a mere contact. Energies count from the surface before the step, with any arriving gas far away. An imaginary wavenumber is from DFT's curvature along a direction that the optimiser's model gave, so its size is roughly a lower limit. Stiff vibrations are the harmonic ones above 1300 cm⁻¹, of the atoms around the reacting bonds alone. A slab's gap and edges are those of the whole thin slab at its k-points, surface states and underside included, so they aren't the material's own. Where a molecule has no bound empty level, its LUMO is a state of its box. The dipole is the whole cell's, and is positive where its positive end is on top. Bader's charges are from VASP's smooth valence density, in basins that critic2 found, and in tests lay up to 0.23 e from those of our DFT code (about 6% of Si's, and 10% of H's). ", "in_order": [{"state": "the surface before the step", "is": "a minimum", "lengths_Å": {"O105–H109": 0.96}, "stiff_vibrations_per_cm": [3772], "bonded_neighbours_Å": {"O105": "H109 0.96, Si81 1.63", "H109": "O105 0.96"}, "bader_charges_e": {"O105": -1.47, "H109": 0.68}, "gap_eV": {"r²SCAN+rVV10": 6.71, "HSE06-D3(BJ)": 7.75}, "band_edges_from_the_vacuum_eV": {"r²SCAN+rVV10": {"highest_filled": -8.31, "lowest_empty": -1.59}, "HSE06-D3(BJ)": {"highest_filled": -9.19, "lowest_empty": -1.44}}, "dipole_e_Å": -0.1}, {"state": "the first arriving gas", "is": "a molecule of SiCH₃Cl₃", "lengths_Å": {"Si113–Cl118": 2.04}, "stiff_vibrations_per_cm": [1437, 1438, 3035, 3127, 3128], "bonded_neighbours_Å": {"Si113": "C114 1.84, Cl119 2.04, Cl120 2.04, Cl118 2.04", "Cl118": "Si113 2.04"}, "bader_charges_e": {"Si113": 2.86, "Cl118": -0.75}, "homo_lumo_gap_eV": {"r²SCAN+rVV10": 7.51, "HSE06-D3(BJ)": 8.06}}, {"state": "the second arriving gas", "is": "a molecule of H₂O", "lengths_Å": {"O121–H122": 0.96}, "stiff_vibrations_per_cm": [1629, 3778, 3882], "bonded_neighbours_Å": {"O121": "H122 0.96, H123 0.96", "H122": "O121 0.96"}, "bader_charges_e": {"O121": -1.25, "H122": 0.62}, "homo_lumo_gap_eV": {"r²SCAN+rVV10": 7.19, "HSE06-D3(BJ)": 7.95}}, {"state": "the adsorbed complex", "is": "a minimum off the path, the lowest that was found with the gas whole, which may lie at another site", "energy_eV": -1.28, "lengths_Å": {"H122–Cl118": 2.57, "O121–H122": 0.97, "Si113–Cl118": 2.06, "O121–H102": 1.72, "H123–O105": 1.81}, "bonded_neighbours_Å": {"H102": "O98 0.98", "O105": "H109 0.97, Si81 1.64", "Si113": "C114 1.83, Cl120 2.04, Cl119 2.04, Cl118 2.06", "Cl118": "Si113 2.06", "O121": "H122 0.97, H123 0.98", "H122": "O121 0.97", "H123": "O121 0.98"}, "bader_charges_e": {"H102": 0.73, "O105": -1.49, "Si113": 2.84, "Cl118": -0.75, "O121": -1.32, "H122": 0.65, "H123": 0.68, "sum over the atoms from the gas": 0.04}, "gap_eV": {"r²SCAN+rVV10": 6.49, "HSE06-D3(BJ)": 7.41}, "dipole_e_Å": -0.06}, {"state": "the path's start", "is": "a minimum", "energy_eV": -1.14, "lengths_Å": {"H109–O121": 1.79, "H122–Cl118": 6.0, "Si113–O105": 3.64, "O121–H122": 0.96, "O105–H109": 0.97, "Si113–Cl118": 2.03}}, {"state": "the saddle", "is": "a saddle", "lengths_Å": {"H109–O121": 1.48, "H122–Cl118": 3.78, "Si113–O105": 1.95, "O121–H122": 0.97, "O105–H109": 1.04, "Si113–Cl118": 2.16}, "angles_deg": {"H122–O121–H109": 101, "O105–H109–O121": 175, "O121–H122–Cl118": 92, "Si113–Cl118–H122": 66, "H109–O105–Si113": 113, "Cl118–Si113–O105": 82}, "bonded_neighbours_Å": {"O105": "H109 1.04, Si81 1.66, Si113 1.95", "H109": "O105 1.04", "Si113": "C114 1.87, O105 1.95, Cl120 2.09, Cl118 2.16, Cl119 2.19", "Cl118": "Si113 2.16", "O121": "H122 0.97, H123 0.99", "H122": "O121 0.97"}, "bader_charges_e": {"O105": -1.57, "H109": 0.7, "Si113": 2.84, "Cl118": -0.75, "O121": -1.32, "H122": 0.68}, "gap_eV": {"r²SCAN+rVV10": 5.43, "HSE06-D3(BJ)": 6.2}, "dipole_e_Å": -0.22}, {"state": "the path's end", "is": "a minimum", "energy_eV": -1.37, "lengths_Å": {"H109–O121": 0.98, "H122–Cl118": 1.32, "Si113–O105": 1.65, "O121–H122": 1.81, "O105–H109": 1.87, "Si113–Cl118": 4.16}, "bonded_neighbours_Å": {"O105": "Si81 1.64, Si113 1.65", "H109": "O121 0.98", "Si113": "O105 1.65, C114 1.83, Cl120 2.04, Cl119 2.05", "Cl118": "H122 1.32", "O121": "H109 0.98, H123 0.98", "H122": "Cl118 1.32"}, "bader_charges_e": {"O105": -1.62, "H109": 0.67, "Si113": 2.94, "Cl118": -0.41, "O121": -1.32, "H122": 0.39}, "gap_eV": {"r²SCAN+rVV10": 6.4, "HSE06-D3(BJ)": 7.28}, "dipole_e_Å": -0.27}, {"state": "the surface after the step", "is": "a minimum", "lengths_Å": {"Si113–O105": 1.61}, "stiff_vibrations_per_cm": [1433, 1438, 3029, 3113, 3131], "bonded_neighbours_Å": {"O105": "Si113 1.61, Si81 1.62", "Si113": "O105 1.61, C114 1.83, Cl120 2.05, Cl119 2.06"}, "bader_charges_e": {"O105": -1.62, "Si113": 2.95}, "gap_eV": {"r²SCAN+rVV10": 6.67, "HSE06-D3(BJ)": 7.7}, "band_edges_from_the_vacuum_eV": {"r²SCAN+rVV10": {"highest_filled": -7.94, "lowest_empty": -1.28}, "HSE06-D3(BJ)": {"highest_filled": -8.86, "lowest_empty": -1.16}}, "dipole_e_Å": 0.19}, {"state": "the first leaving gas", "is": "a molecule of HCl", "lengths_Å": {"H122–Cl118": 1.28}, "stiff_vibrations_per_cm": [2970], "bonded_neighbours_Å": {"Cl118": "H122 1.28", "H122": "Cl118 1.28"}, "bader_charges_e": {"Cl118": -0.28, "H122": 0.28}, "homo_lumo_gap_eV": {"r²SCAN+rVV10": 7.8, "HSE06-D3(BJ)": 8.31}}, {"state": "the second leaving gas", "is": "a molecule of H₂O", "lengths_Å": {"H109–O121": 0.96}, "stiff_vibrations_per_cm": [1631, 3777, 3881], "bonded_neighbours_Å": {"H109": "O121 0.96", "O121": "H109 0.96, H123 0.96"}, "bader_charges_e": {"H109": 0.6, "O121": -1.22}, "homo_lumo_gap_eV": {"r²SCAN+rVV10": 7.19, "HSE06-D3(BJ)": 7.96}}]}, "structures": {"about": "Positions in Å of the reacting groups and the atoms that hold them, with the vacuum along +z. The slab is periodic in its plane, so two bonded atoms may be printed a cell apart. The minima and saddles are r²SCAN+rVV10's.", "the path's start": "Si81 5.07 12.31 12.82; O105 5.05 11.72 14.31; H109 4.36 11.11 14.63; Si113 5.80 14.39 16.67; C114 6.03 15.69 17.94; H115 6.72 15.34 18.71; H116 5.08 15.95 18.40; H117 6.45 16.59 17.48; Cl118 7.58 13.92 15.81; Cl119 4.51 15.04 15.23; Cl120 5.01 12.72 17.55; O121 3.32 9.77 15.20; H122 3.41 9.61 16.15; H123 3.84 9.06 14.76", "the saddle": "Si81 5.08 12.37 12.78; O105 4.89 11.90 14.36; H109 4.40 11.02 14.61; Si113 5.73 12.77 15.89; C114 6.88 13.90 16.84; H115 7.50 13.31 17.52; H116 6.31 14.66 17.39; H117 7.54 14.41 16.13; Cl118 7.27 11.31 15.52; Cl119 4.53 14.47 15.21; Cl120 4.48 11.86 17.29; O121 3.66 9.82 15.06; H122 3.82 9.84 16.01; H123 4.15 9.05 14.69", "the path's end": "Si81 5.14 12.30 12.81; O105 4.99 11.88 14.39; H109 3.87 10.52 14.98; Si113 5.52 12.75 15.69; C114 7.29 12.46 16.02; H115 7.47 11.39 16.18; H116 7.62 13.00 16.92; H117 7.90 12.80 15.17; Cl118 5.75 8.75 16.80; Cl119 5.11 14.73 15.35; Cl120 4.34 12.17 17.25; O121 3.29 9.77 15.25; H122 4.58 9.19 16.39; H123 3.56 9.06 14.64"}, "notes_on_the_results": {"doubts": ["Another proposed path, which might be lower, came to nothing in DFT. It reacted in another way first."]}, "run_times": ["search for the step's paths with the learned potential PET-MAD and D3(BJ) (123 atoms): 7,166 s on 16 vCPUs (Intel Xeon).", "first guesses at the step's saddles with the learned potential PET-MAD and D3(BJ) (123 atoms): 426 s on 16 vCPUs (AMD EPYC).", "searches for saddles and their ends with a learned potential, and not DFT, 3 runs (123 atoms): 71 to 398 s each on one shared H100.", "relaxations with a learned potential, and not DFT, 2 runs (118 to 123 atoms): 16 to 41 s each on one shared H100.", "checks of the proposed structures with the learned potential PET-MAD and D3(BJ), 2 runs (123 atoms): 84 to 1,650 s each on 8 vCPUs (AMD EPYC).", "search for the lowest product with the learned potential PET-MAD and D3(BJ) (123 atoms): 444 s on 16 vCPUs (AMD EPYC).", "single points of a molecule or a capped cluster in HSE06-D3(BJ), ωB97M-V, r²SCAN+rVV10, in a triple-zeta basis, in PySCF, 9 runs (2 to 17 atoms): 11 to 156 s each on 8 vCPUs (AMD EPYC, Intel Xeon).", "CCSD(T) of a molecule or a capped cluster in a triple-zeta basis, with MP2 in a quadruple-zeta one, in PySCF, 6 runs (2 to 12 atoms): 8 to 132 s each on 8 vCPUs (AMD EPYC, Intel Xeon).", "CCSD(T) of a molecule or a capped cluster in a triple-zeta basis, with MP2 in a quadruple-zeta one, in PySCF, 3 runs (17 atoms): 356 to 465 s each on 16 vCPUs (AMD EPYC, Intel Xeon)."]}